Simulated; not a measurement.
{"formula": "Rb5LiO2Te", "space_group": "P4/mmm", "property": "point defect", "of": {"defect": "interstitial O"}, "method": {"name": "r²SCAN+rVV10 supercell at one k-point, searched from several starting structures in PBEsol, corrected for its size, and set against HSE06's band edges", "program": "VASP 6.6.1, with our DFT code for the band edges and the permittivity, and pydefect 0.10.1 for the correction"}, "notes": ["Charges from +2 to −2 were calculated, in a supercell of 54 atoms whose images lie 12.3 Å apart. There, at one mean-value k-point, away from Γ, VASP relaxed twelve defect structures with PBEsol, and then, with r²SCAN+rVV10, the best at each charge that the defect held. A relaxation stops, often at its first step in the second functional, once it is predicted to gain under 4 meV more in the first or 8 meV in the second, and that gain is counted. One that runs out of steps may have up to 50 meV left. The size correction (after Kumagai and Oba) uses a static permittivity of 7.4 to 7.7 by axis.", "Only its likeliest places were calculated, so a lower one may have been missed. Only the nearest neighbours are listed, so longer bonds may be left out.", "The remaining notes are on the crystal's structure and ground state.", "Without spin–orbit coupling, a narrow gap in r²SCAN+rVV10 of a compound of Sb, Te, Hg or Tl can be too wide as well as too narrow."], "caution": "Some of these results are doubtful; see the notes after them.", "structure": {"cell": {"a": 5.541, "c": 9.422}, "sites": [["Rb", "1a", 0, 0, 0], ["Rb", "4i", 0, 0.5, 0.2624], ["Li", "1b", 0, 0, 0.5], ["O", "2g", 0, 0, 0.3127], ["Te", "1c", 0.5, 0.5, 0]], "relaxed_in": "r²SCAN+rVV10", "starting_structure": "a calculated one from the Alexandria database"}, "values": {"stable_charges": null, "transition_levels": null, "formation_energy_with_fermi_level_at_valence_band_top_eV": null, "formation_energy_with_fermi_level_in_mid_gap_eV": null}, "ground_state": {"method": "r²SCAN+rVV10", "program": "our DFT code", "energy_above_hull_meV_per_atom": 41, "magnetic_order": "none"}, "notes_on_the_results": {"notes": ["The band edges are HSE06's, by our DFT code, 2.0 eV apart. Aligned by the mean electrostatic potential, HSE06's valence-band top lies 0.60 eV below r²SCAN+rVV10's, and its conduction-band bottom 0.41 eV above r²SCAN+rVV10's, whose gap is 0.94 eV with the supercell's settings. These values leave out spin–orbit coupling, which hardly changes the ground state's gap. Unless it is said below, a deep level stays put while those edges move, so its depth changes by that edge's shift.", "The defect's levels aren't settled, since at a charge of −1 a run didn't finish or didn't settle.", "The study goes on without counting those runs of the defect, so none of the numbers below is settled. As the Fermi level rises through the gap, the defect's charge goes from 0 to −1, then −2. (0/−1) isn't settled: it comes out 0.88 eV above the valence-band top and 1.07 eV below the conduction-band bottom, but would move towards the trapped hole's level by as much as that one is too deep. The crossing (0/−2) doesn't depend on that, and lies 1.24 eV above the valence-band top. (−1/−2) lies 1.60 eV above the valence-band top and 0.35 eV below the conduction-band bottom: its hole traps itself on a single O (one with 8 Rb neighbours). That comes from the closed shell's own orbital, counted from the band edge, which avoids the self-interaction that spreads such a carrier. This level moves with that edge, so HSE06's shift is no part of its depth.", "At a charge of −2, it has 8 Rb at 3.01 to 3.08 Å. At a charge of 0, it has 1 O at 1.54 Å and 1 Li at 1.79 Å. At a charge of −1 the defect has the trapped hole. 85% of its orbital is on one O. The O's 8 bonds to Rb, of 3.01 to 3.08 Å, lengthen by between 0.09 and 0.14 Å.", "Formation energy, not settled: 1.31 eV with the Fermi level in mid-gap (1.41 eV at the valence-band top and −0.02 eV at the conduction-band bottom), under the conditions of growth that favour the defect most, with a chemical potential, counted from the element at 0 K, of −2.27 eV for O, in equilibrium with solid Rb₂O from the Materials Project, solid Rb₆OTe₂ from Alexandria and solid Rb₆TeO₆ (structure by analogy). Under the conditions that favour it least, it costs 1.04 eV more. Where the energy is below zero, the defect would form until it had moved the Fermi level. These energies put the crystal 41 meV per atom above its competing phases of other formulas, so it is taken as level with them, which narrows the chemical potentials' range or fixes them.", "At a charge of −1 the defect can capture an electron from the conduction-band bottom, which frees 0.35 eV. Its luminescence isn't settled, since its levels aren't, so these numbers are only for information. The atoms then move, by 3.5 amu^½ Å in mass-weighted distance, and give 0.47 eV to phonons, which is more than that, so it gives off no light. Of that relaxation, 0.25 eV is the correction for the cell's size, mostly for the ions' polarisation beyond it. The motion and its forces are only those within the cell. By the forces that set off that motion, the phonons' mean energy is 28 meV, and so the Huang–Rhys factor is 17. The two states' parabolas cross 0.01 eV up, which is the classical barrier to capture without light. Any error in HSE06's gap passes into these energies."], "on_the_method": {"known_error": "This sort of defect wasn't checked systematically, but donors' levels deeper than 0.1 eV were 0.4 eV from measured ones on average, and anion vacancies' 0.6 eV; formation energies were 0.5 eV off for Schottky and Frenkel pairs, nearly all in halides, and a like calculation of neutral oxygen vacancies was 0.8 eV off."}}, "run_times": {"this_property": ["Our DFT code, r²SCAN single point, 2 runs (9 atoms): 4 s (36 k-points) and 12 s (128 k-points) on 4 vCPUs.", "Our DFT code, r²SCAN single point with band energies, 3 runs (9 atoms): from 4 s (36 k-points, bands at 13 k-points) to 14 s (64 k-points, bands at 4 k-points) on 4 vCPUs, summing to 32 s.", "Our DFT code, HSE06 single point with band energies (9 atoms, 75 k-points, bands at 1 k-point): 70 s on 16 vCPUs (Intel Xeon).", "Our DFT code, r²SCAN DFPT Γ-point phonons, permittivity and Born charges with their ground state (9 atoms, 72 k-points, further k-points of its own for the field's response): 58 s on 16 vCPUs (AMD EPYC).", "pydefect, finite-size charge corrections, 15 runs: 2 to 3 s each on 4 vCPUs (AMD EPYC), summing to 34 s.", "Its runs, timed or not, include those on the perfect crystal, and any on an element, but not those behind its hull of competing phases."]}}